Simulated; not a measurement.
{"formula": "ZrIr4Sn6", "space_group": "I-42m", "property": "relaxed structure and formation energy", "method": {"name": "r²SCAN", "program": "our DFT code", "known_error": "On alloys and other crystals with few anions or none in our tests, it missed measured formation enthalpies by 0.05 eV per atom and volumes by 1.5% on average. Its competing phases and elements may have used any of our builds. Put on one zero, their energies agreed within 0.13 meV per atom in nine of ten, but about one magnetic run in fifty ended in another state."}, "notes": ["The values with spin–orbit coupling rest on a further run, with no atom moved. All the others leave it out. In our tests on six compounds, our DFT code and VASP differed by 0.01 eV per atom on average in the coupling's effect on the formation energy.", "The hull is built from a list of measured and predicted phases of these elements, in the same method. Most of those were relaxed by a learned potential and then loosely by DFT, which in a few left the potential's cell as it was.", "In our tests the cohesive energies of 22 transition metals missed by 0.4 eV per atom on average, and a compound carries its elements' errors in proportion.", "The states at the Fermi level are averaged over about 0.1 eV.", "A label such as Sn1 counts that element's sites, in the structure's order.", "The formation energy is relative to ω-Zr (lower in r²SCAN than its usual form), fcc Ir and grey Sn.", "Our list of phases has no other structure of this formula, so none was compared.", "r²SCAN puts grey tin, the reference for Sn, about 0.1 eV per atom too far below white tin, the metal (against the real difference in Mehl et al., arXiv:2010.07168). So a metal's formation energy can be about 0.1 eV too high for each Sn atom, as our fit to measured intermetallics also finds, with a wide scatter. That changes its energy above the hull only where elemental Sn is a competing phase."], "values": {"formation_energy_eV_per_atom": -0.307, "energy_above_hull_meV_per_atom": 147, "cohesive_energy_eV_per_atom": 5.19, "band_gap_eV": 0.0, "states_at_fermi_level_per_eV_per_atom": 0.35, "unenhanced_sommerfeld_coefficient_mJ_per_K2_per_mol_of_atoms": 0.82, "density_g_per_cm3": 11.25, "volume_Å3_per_atom": 21.1, "magnetic_order": "none", "formation_energy_with_spin_orbit_eV_per_atom": -0.288, "band_gap_with_spin_orbit_eV": 0.0, "states_at_fermi_level_with_spin_orbit_per_eV_per_atom": 0.35, "dimensions_of_bonding": 3, "is_polar": false, "nearest_neighbours_Å": {"Ir–Sn": 2.59, "Zr–Ir": 3.08}, "neighbours": {"Zr": "4 Ir at 3.08 Å and 8 Sn (4 at 3.17 and 4 at 3.47 Å)", "Ir": "6 Sn at 2.59 to 2.76 Å, 2 Ir at 3.03 Å and 1 Zr at 3.08 Å", "Sn1": "4 Ir at 2.61 Å, 4 Sn at 3.32 Å and 2 Zr at 3.47 Å", "Sn2": "4 Ir (1 at 2.59, 1 at 2.75 and 2 at 2.76 Å), 3 Sn (1 at 2.99 and 2 at 3.32 Å) and 1 Zr at 3.17 Å"}, "lowest_mixture_of_other_formulas": [{"formula": "IrSn2", "space_group": "Fm-3m", "share_of_atoms": 0.701, "formation_energy_eV_per_atom": -0.298, "structure_is_from": "the Materials Project"}, {"formula": "ZrIrSn", "space_group": "P-62c", "share_of_atoms": 0.195, "formation_energy_eV_per_atom": -0.832, "structure_is_from": "the Materials Project"}, {"formula": "Zr2Ir5Sn", "space_group": "Pbam", "share_of_atoms": 0.104, "formation_energy_eV_per_atom": -0.793, "structure_is_by_analogy": true}], "energy_above_that_mixture_meV_per_atom": 147}, "structure": {"cell": {"a": 6.936, "c": 9.648}, "sites": [["Zr", "2a", 0, 0, 0], ["Ir", "8i", 0.1945, 0.1945, 0.4282], ["Sn", "4c", 0, 0.5, 0], ["Sn", "8i", 0.1523, 0.1523, 0.7098]], "relaxed_in": "r²SCAN", "before_relaxation": {"source": "a guess, made by putting other elements into a known structure and scaling its cell", "space_group": "I-42m", "cell": {"a": 6.971, "c": 9.748}, "sites": [["Zr", "2a", 0, 0, 0], ["Ir", "8i", 0.1792, 0.1792, 0.4248], ["Sn", "4c", 0, 0.5, 0], ["Sn", "8i", 0.174, 0.174, 0.7023]]}}, "notes_on_the_results": {"notes": ["DFT reaches this structure both by itself and after a learned potential has taken the relaxation's first steps. No distortion of lower symmetry was looked for, except any that an order of spins or orbitals brings, so the crystal may be unstable against one.", "No lower state came from starting with parallel or opposed spins."]}, "run_times": {"relaxation_and_ground_state": ["The learned potential PET-MAD, first guess at the structure, which DFT may not use (11 atoms): 10 s on 4 vCPUs (AMD EPYC).", "Our DFT code, r²SCAN single point, 8 runs (11 atoms): from 9 s (5×5×5 k-mesh, light settings) to 21 s (5×5×5 k-mesh, spin-polarised, light settings) on 4 vCPUs (AMD EPYC), summing to 2.3 min.", "Our DFT code, r²SCAN single point, 2 runs (22 atoms, 72 k-points, spin-polarised, light settings): 21 to 28 s each on 16 vCPUs (AMD EPYC).", "Our DFT code, r²SCAN relaxation, 3 runs (11 atoms, 6 steps): from 18 s to 22 s (both of those: 75 k-points, spin-polarised) on 16 vCPUs (Intel Xeon), summing to 61 s.", "Our DFT code, r²SCAN single point with band energies (11 atoms, 192 k-points, bands at 106 k-points): 15 s on 16 vCPUs (Intel Xeon).", "Our DFT code, r²SCAN single point with density of states (11 atoms, 75 k-points, 600-point k-mesh for the density of states): 25 s on 4 vCPUs (AMD EPYC).", "Our DFT code, r²SCAN+SOC single point with density of states (11 atoms, 75 k-points, 600-point k-mesh for the density of states): 25 s on 16 vCPUs (AMD EPYC).", "Together these used 52 vCPU-minutes."]}}